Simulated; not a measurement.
{"formula": "Ti5Se3Te", "space_group": "I4/m", "property": "random alloy", "of": {"alloy": "Ti5(Se1-xTex)4", "x": 0.25}, "method": {"name": "r²SCAN on a special quasirandom cell of 54 atoms, at 0 K and without the entropy of mixing", "program": "The DFT code, and icet 4.0 for the arrangement", "known_error": "We have no test on such alloys, and in our tests on eight alloys of two metals, the mixing energy missed the measured or fitted one by 17 meV per atom on average, and by 48 in Cu–Au."}, "notes": ["In our tests on metals, r²SCAN made strong magnets' moments 14% too large on average, and gave moments to many that have no magnetic order, which can also shift a mixing energy.", "Without a U, r²SCAN's gap in a compound with moments on an open d shell can be several times too narrow, or missing.", "The distances are means over each shared site's 6 nearest atoms."], "values": {"mixing_energy_meV_per_atom": 16.3, "interaction_parameter_eV_per_shared_site": 0.196, "formation_energy_eV_per_atom": -1.065, "net_spin_moment_μB_per_atom": 0.0, "mean_sizes_of_spin_moments_in_atomic_spheres_μB": {"Ti": 0.52}, "density_g_per_cm3": 5.71, "volume_Å3_per_atom": 19.5, "volume_above_vegards_law_percent": -0.3, "mean_nearest_neighbour_distances_Å": {"Ti–Se": 2.64, "Ti–Te": 2.79}}, "structure": {"cell": {"a": 9.888, "c": 3.592}, "sites": [["Ti", "2a", 0, 0, 0], ["Ti", "8h", 0.3086, 0.3792, 0], [{"Se": 0.75, "Te": 0.25}, "8h", 0.0619, 0.2707, 0]], "relaxed_in": "r²SCAN", "starting_structure": "one between the relaxed Ti5Se4 and Ti5Te4, both begun in the structure of Ti5Se4, which is a calculated one from the Materials Project"}, "ground_state": {"method": "r²SCAN", "program": "dft", "energy_above_hull_meV_per_atom": 16}, "notes_on_the_results": {"notes": ["The mixing energy takes the end members on the cell's own k-points, and would be 16.4 meV per atom with them on their usual meshes. In our tests on small cells of metals, the k-points left errors of up to 4 meV per atom in the mixing energy.", "The cell's spins were started in the antiferromagnetic order that was found for Ti5Se4. No other start was tried, so a lower state may exist, and a real alloy's spins may be disordered. The mixing energy is taken from each end member's own lowest state, which for Ti5Te4 is antiferromagnetic.", "The structure is the supercell's average, in Ti5Se4's symmetry, and the atoms lie up to 0.22 Å from its sites. A learned potential took the relaxation's first steps, and DFT finished it.", "The formation energy is relative to ω-Ti (lower in r²SCAN than its usual form), trigonal Se and trigonal Te."]}, "run_times": {"this_property": ["r²SCAN single point, 10 runs (9 atoms): from 8 s (192 k-points, light settings) to 92 s (192 k-points, spin-polarised, light settings) on 4 vCPUs (AMD EPYC), summing to 4.2 min.", "r²SCAN single point, 8 runs (spin-polarised): from 10 s (18 atoms, 96 k-points, light settings) to 87 s (18 atoms, 324 k-points) on 16 vCPUs (AMD EPYC), summing to 3.8 min.", "r²SCAN relaxation, 4 runs: from 10 s (9 atoms, 324 k-points, 6 steps) to 1.8 min (18 atoms, 140 k-points, spin-polarised, 8 steps) on 16 vCPUs (AMD EPYC), summing to 2.5 min.", "r²SCAN single point with band energies (18 atoms, 324 k-points, bands at 370 k-points, spin-polarised): 2.4 min on 16 vCPUs (AMD EPYC).", "The learned potential PET-MAD, first guess at the structure, which DFT may not use (9 atoms): 10 s on 4 vCPUs (AMD EPYC).", "r²SCAN single point, 13 runs (9 atoms): from 10 s (160 k-points, light settings) to 44 s (160 k-points, spin-polarised, light settings) on 4 vCPUs (Intel Xeon), summing to 4.4 min.", "r²SCAN single point, 16 runs: from 6 s (9 atoms, 160 k-points, spin-polarised, light settings) to 3.8 min (54 atoms, 100 k-points, spin-polarised) on 16 vCPUs, summing to 11 min.", "r²SCAN relaxation, 6 runs: from 7 s (9 atoms, 192 k-points, 5 steps) to 13 min (54 atoms, 48 k-points, spin-polarised, 5 steps) on 16 vCPUs, summing to 23 min.", "r²SCAN single point with band energies (18 atoms, 324 k-points, bands at 292 k-points, spin-polarised): 77 s on 16 vCPUs (AMD EPYC).", "The learned potential PET-OMat, relaxations of the shaken end members, with the choice of their supercell (54 atoms): 26 s on 4 vCPUs (AMD EPYC).", "icet and the learned potential PET-OMat, search for a special quasirandom structure, and its relaxation to start DFT from (54 atoms): 27 s on 4 vCPUs (AMD EPYC).", "r²SCAN relaxation, unconverged (54 atoms, 48 k-points, spin-polarised, 6 steps): 8.2 min on 16 vCPUs (AMD EPYC).", "Together these used 15 vCPU-hours.", "Its runs, timed or not, include those on its pure end members."]}}